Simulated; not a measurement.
{"formula": "BaSn", "space_group": "Cmcm", "property": "surface energy and work function", "of": {"face": "(0 0 1)", "termination": "BaSn, with BaSn at 2.35 Å beneath it as cut"}, "method": {"name": "r²SCAN on a slab", "program": "dft", "known_error": "In our r²SCAN tests, work functions were 0.2 eV too low on average and up to 0.7 (37 faces of 16 crystals), and five elements' mean surface energies within 21% of measurement; compounds' are untested."}, "notes": ["The surface stress is rough: in our test on one face of a metal, it went from 0.8 to 1.9 N/m with the mesh and the thickness.", "The slab is bare and stoichiometric. A learned potential (PET-OMat) chose its cut and starting positions, from which r²SCAN relaxed it. A reconstruction may have been missed, and no other thickness was tried.", "The values leave out spin–orbit coupling."], "values": {"surface_energy_J_per_m2": 0.53, "work_function_eV": 2.96, "tensile_surface_stress_averaged_over_directions_N_per_m": 1.0, "outer_atoms_move_out_from_slab_middle_A": {"Ba": 0.23, "Sn": 0.0}}, "structure": {"cell": {"a": 5.374, "b": 12.63, "c": 4.708}, "sites": [["Ba", "4c", 0, 0.1344, 0.25], ["Sn", "4c", 0, 0.4274, 0.25]], "relaxed_in": "r²SCAN", "starting_structure": "a measured one from the Crystallography Open Database", "slab": {"atoms": 12, "thickness_A": 14.1, "surface_cell": {"a": 5.37, "b": 6.86, "gamma": 66.9}}}, "ground_state": {"method": "r²SCAN", "program": "dft", "energy_above_hull_meV_per_atom": 0, "magnetic_order": "none"}, "notes_on_the_results": {"notes": ["The cut breaks 11.8 Ba–Sn (3.66 Å), 8.8 Ba–Ba (4.13 to 4.61 Å) and 2.9 Sn–Sn (2.98 Å) bonds per nm², for the two new faces together.", "Another cut of this face gives 0.59 J/m²."]}, "run_times": {"this_property": ["The learned potential PET-OMat, first guess at the structure, which DFT may not use (4 atoms): 9 s on 4 vCPUs (AMD EPYC).", "The learned potential PET-OMat, screening and relaxations of candidate slabs, 3 runs (at most 112 atoms): from 20 s (1 face) to 56 s (12 faces) on 16 vCPUs (AMD EPYC), summing to 97 s.", "r²SCAN relaxation in a fixed cell, 4 runs (cell with vacuum): from 9 s (12 atoms, 49 k-points, 4 steps) to 57 s (24 atoms, 24 k-points, 4 steps) on 16 vCPUs (AMD EPYC), summing to 98 s.", "r²SCAN single point, 4 runs: from 19 s (4 atoms, 1,452 k-points) to 31 s (8 atoms, 132 k-points, cell with vacuum) on 4 vCPUs (AMD EPYC), summing to 98 s.", "r²SCAN single point, 4 runs: from 17 s (12 atoms, 96 k-points, cell with vacuum) to 97 s (24 atoms, 48 k-points, cell with vacuum) on 16 vCPUs (AMD EPYC), summing to 2.6 min.", "r²SCAN single point with band energies (24 atoms, 48 k-points, bands at 17 k-points, cell with vacuum): 2.4 min on 16 vCPUs (AMD EPYC).", "Together these used 2.3 vCPU-hours.", "These runs were for 4 cuts of its faces together."]}}